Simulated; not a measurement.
{"formula": "Bi2Cu2HfO4S2", "space_group": "I4/mmm", "property": "elastic stiffness", "method": {"name": "r²SCAN, from the stresses under strains of about 1% with the atoms relaxed, at 0 K", "program": "dft", "known_error": "In our tests of r²SCAN on semiconductors and insulators without moments, the bulk modulus was typically 6% from the measured one (167 crystals), and the shear modulus 4%, mostly too high (57)."}, "notes": ["The constants are the independent ones, in Voigt's notation, with x along a and y in the plane of a and b.", "The first three moduli are a polycrystal's, as Hill's means of Reuss's and Voigt's bounds, and they give the sound speeds and the Debye temperature. The hydrostatic bulk modulus is a single crystal's, in the limit of zero pressure. The minimum conductivity is Cahill's estimate of what vibrations alone would carry in the same solid fully disordered, at high temperature, and isn't the crystal's.", "An elastically stable crystal can still have unstable vibrations.", "The values leave out spin–orbit coupling.", "The remaining notes are on the crystal's structure and ground state.", "r²SCAN binds monovalent Cu in oxides too weakly against divalent Cu and the metal, by about 0.1 eV for each Cu atom in our test against measurement. So it makes Cu₂O unstable against CuO and Cu, though the real one is stable.", "The ground state's two gaps alone don't show whether spin–orbit coupling has inverted the bands.", "r²SCAN puts Cu's and Ag's filled d levels too high, so such a compound's gap is typically 0.8 to 1.5 eV too narrow, and can close.", "With spin–orbit coupling a gap in r²SCAN is usually too narrow, unless the bands are inverted, so it needn't be nearer the real one than the gap without."], "values": {"bulk_modulus_GPa": 124, "shear_modulus_GPa": 55.9, "young_modulus_GPa": 146, "poisson_ratio": 0.3, "elastically_stable": true, "elastic_constants_GPa": {"C11": 229, "C12": 120, "C13": 72.2, "C33": 165, "C44": 39.9, "C66": 97.2}, "density_g_per_cm3": 8.89, "hydrostatic_bulk_modulus_GPa": 121, "bulk_modulus_bounds_GPa": [121, 128], "shear_modulus_bounds_GPa": [52.6, 59.3], "universal_anisotropy_index": 0.69, "bulk_over_shear_modulus": 2.22, "young_moduli_along_x_y_z_GPa": [158, 158, 135], "linear_compressibilities_along_x_y_z_per_TPa": [1.97, 1.97, 4.35], "longitudinal_sound_speed_km_per_s": 4.73, "transverse_sound_speed_km_per_s": 2.51, "mean_sound_speed_km_per_s": 2.8, "debye_temperature_K": 343, "minimum_lattice_thermal_conductivity_W_per_m_K": 0.91}, "structure": {"cell": {"a": 3.727, "c": 22.893}, "sites": [["Bi", "4e", 0, 0, 0.3881], ["Cu", "4d", 0, 0.5, 0.25], ["Hf", "2a", 0, 0, 0], ["O", "8g", 0, 0.5, 0.054], ["S", "4e", 0, 0, 0.1849]], "relaxed_in": "r²SCAN", "starting_structure": "a calculated one from the Alexandria database"}, "ground_state": {"method": "r²SCAN", "program": "dft", "energy_above_hull_meV_per_atom": 50, "magnetic_order": "none"}, "run_times": {"this_property": ["r²SCAN relaxation in a fixed cell for the elastic constants, 5 runs (11 atoms, 324 k-points): from 9 s (1 step) to 23 s (6 steps) on 16 vCPUs (AMD EPYC), summing to 77 s."]}}